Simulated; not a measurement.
{"formula": "Nb4InC2Se", "space_group": "P-6m2", "property": "electric field gradients and quadrupole couplings", "method": {"name": "r²SCAN", "program": "dft", "known_error": "In our tests on 74 crystals, 83 quadrupole couplings of various elements lay typically 10% from the measured ones, and within 25% four times in five, though small ones can be far off."}, "notes": ["The gradients are for atoms at rest. Vzz is the tensor's principal value of largest size. A coupling is the size of eQVzz/h, for the isotope's tabulated quadrupole moment Q (Stone, IAEA, INDC(NDS)-0833, 2021). A site's number counts its element's sites in the structure's order.", "Spin–orbit coupling is left out, which can move the gradients at and beside In. In our tests it moved some heavy elements' by next to nothing, and Bi's in Bi₂Se₃ by over half.", "At Nb1, Nb2, C and Se, a coarser mesh of k-points may change the gradient by up to a quarter, or by 0.04 × 10²¹ V/m² where it is small."], "structure": {"cell": {"a": 3.274, "c": 13.18}, "sites": [["Nb", "2g", 0, 0, 0.3531], ["Nb", "2h", "1/3", "2/3", 0.1809], ["In", "1a", 0, 0, 0], ["C", "2i", "2/3", "1/3", 0.2653], ["Se", "1d", "1/3", "2/3", 0.5]], "relaxed_in": "r²SCAN", "starting_structure": "a calculated one from the Open Quantum Materials Database"}, "values": {"sites": {"Nb1": {"Vzz_1e21_V_per_m2": 1.77, "asymmetry": 0.0, "isotope": "93Nb", "quadrupole_coupling_size_MHz": 13.7, "highest_NQR_line_MHz": 2.28}, "Nb2": {"Vzz_1e21_V_per_m2": 2.49, "asymmetry": 0.0, "isotope": "93Nb", "quadrupole_coupling_size_MHz": 19.3, "highest_NQR_line_MHz": 3.22}, "In": {"Vzz_1e21_V_per_m2": -22.5, "asymmetry": 0.0, "Vzz_axis": "along c", "isotope": "115In", "quadrupole_coupling_size_MHz": 419, "highest_NQR_line_MHz": 69.9}, "C": {"Vzz_1e21_V_per_m2": 0.28, "asymmetry": 0.0}, "Se": {"Vzz_1e21_V_per_m2": 9.42, "asymmetry": 0.0}}}, "ground_state": {"method": "r²SCAN", "program": "dft", "energy_above_hull_meV_per_atom": 43, "magnetic_order": "none"}, "notes_on_the_results": {"notes": ["By Löwdin's projections, In's p orbital along the axis of Vzz holds 0.98 electrons, and the two across it 0.63 each on average. These counts move charge from anions to cations, so they compare only between sites with like neighbours, and to about 0.03 electron. In our tests such counts followed large changes of a gradient, but not always those of about 10%."]}, "run_times": {"this_property": ["r²SCAN single point with electric field gradients (8 atoms, 4,375 k-points): 21 s on 16 vCPUs (AMD EPYC).", "r²SCAN single point with electric field gradients (8 atoms, 1,805 k-points): 24 s on 4 vCPUs (AMD EPYC).", "r²SCAN single point (8 atoms, 900 k-points): 25 s on 4 vCPUs (AMD EPYC).", "Together these used 8.9 vCPU-minutes."]}}